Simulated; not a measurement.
{"formula": "CuBSe2", "space_group": "Pna2_1", "property": "point defect", "of": {"defect": "Cu vacancy"}, "method": {"name": "HSE06 supercell at one k-point, with the atoms held where r²SCAN left them after a search in PBEsol, and corrected for its size", "program": "VASP 6.6.1, with our DFT code for the band gap and the permittivities, and pydefect 0.10.1 for the correction"}, "notes": ["Charges from +1 to −1 were calculated, in a supercell of 64 atoms whose images lie 11.3 Å apart. There, at one mean-value k-point, away from Γ, VASP relaxed six defect structures with PBEsol, and then, with r²SCAN, the best at each charge that the defect held. A relaxation stops, often at its first step in the second functional, once it is predicted to gain under 4 meV more in the first or 8 meV in the second, and that gain is counted. One that runs out of steps may have up to 50 meV left. The size correction (after Kumagai and Oba) uses a static permittivity of 9.3 to 9.8 by axis.", "The remaining notes are on the crystal's structure and ground state.", "r²SCAN puts Cu's and Ag's filled d levels too high, so such a compound's gap is typically 0.6 to 1.1 eV too narrow, and can close."], "caution": "Some of these results are doubtful; see the notes after them.", "values": {"host_band_gap_eV": 2.6, "stable_charges": [0, -1], "transition_levels": [{"charges": "0/-1", "above_valence_band_eV": 0.07, "below_conduction_band_eV": 2.54, "kind": "shallow acceptor"}]}, "structure": {"cell": {"a": 6.137, "b": 7.381, "c": 5.986}, "sites": [["Cu", "4a", 0.0876, 0.1257, 0], ["B", "4a", 0.0647, 0.6266, 0.0084], ["Se", "4a", 0.0577, 0.6044, 0.6558], ["Se", "4a", 0.1072, 0.144, 0.607]], "relaxed_in": "r²SCAN", "starting_structure": "a calculated one from the Alexandria database"}, "ground_state": {"method": "r²SCAN", "program": "our DFT code", "energy_above_hull_meV_per_atom": 44, "magnetic_order": "none"}, "notes_on_the_results": {"notes": ["VASP then ran HSE06 on two of the defect's structures and on the perfect cell, with the atoms held. Those are the states that were stable in r²SCAN or might become so, and the hybrid hasn't tested any other charge. The valence-band top is the perfect cell's highest level, moved by r²SCAN's step from its k-point to the true top, and the gap of 2.6 eV is HSE06's by our DFT code.", "As the Fermi level rises through the gap, the defect's charge goes from 0 to −1. (0/−1) is shallow: no deeper state of its hole was found, and a hydrogen-like model with a calculated band mass of 0.45 free-electron masses binds it by roughly 0.068 eV. No positive state was found to be stable in the gap.", "Counting from the valence-band top, the study from r²SCAN's energies, in the same gap, has (0/−1) shallow, about 0.068 eV from the valence-band top by a hydrogen-like model.", "At a charge of −1, its 4 nearest Se (at first 2.36 to 2.41 Å away) move about 0.1 Å inwards.", "In HSE06 some of the charge is in a band at a charge of 0, so that state is left out.", "These further numbers aren't settled. A state at a charge of 0 isn't counted, since some of the charge is in a band. If it is counted, then by HSE06's own states, at 0 and −1, (0/−1) lies 0.09 eV above the valence-band top. The energy of so spread a hole depends on the cell. At its one k-point, the perfect crystal's highest filled level lies 0.22 eV below the valence-band top, and the hole gains up to 0.12 eV by exchange with itself.", "A shallow level's depth isn't the hybrid's own, since the model takes its mass and permittivity from the study in r²SCAN. HSE06 often makes so wide a gap too narrow, by a few tenths of an eV or, in the widest, by over 2 eV, so levels may lie further from one edge or both than is given, and one just inside the true gap may be missed.", "Another form of this crystal is 2 meV per atom lower, so this one may be unstable to a distortion that this supercell can't hold."], "on_the_method": {"known_error": "This sort of defect wasn't checked systematically, but donors' levels deeper than 0.1 eV were 0.3 eV from measured ones on average, and anion vacancies' 0.5 eV."}}, "run_times": {"this_property": ["Our DFT code, r²SCAN single point (16 atoms, 36 k-points): 13 s on 4 vCPUs (AMD EPYC).", "Our DFT code, HSE06 single point with band energies (16 atoms, 32 k-points, bands at 4 k-points): 2.3 min on 16 vCPUs (AMD EPYC).", "Our DFT code, r²SCAN single point with band energies (16 atoms, 64 k-points, bands at 4 k-points): 21 s on 4 vCPUs (AMD EPYC).", "Our DFT code, r²SCAN DFPT Γ-point phonons, permittivity and Born charges with their ground state (16 atoms, 72 k-points, further k-points of its own for the field's response): 2.1 min on 16 vCPUs (AMD EPYC).", "pydefect, finite-size charge corrections, 6 runs: 2 s each on 4 vCPUs (AMD EPYC), summing to 12 s.", "Its runs, timed or not, include those on the perfect crystal, and the semilocal search for the defect's structures."]}}